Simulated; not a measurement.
{"formula": "Zn2P2S6", "space_group": "P-1", "property": "relaxed structure and formation energy", "method": {"name": "r²SCAN+rVV10", "program": "dft", "known_error": "On layered crystals in our tests, it missed measured formation enthalpies by 0.08 eV per atom and volumes by 1.9% on average. Its competing phases and elements may have used any of our builds. Put on one zero, their energies agreed within 0.13 meV per atom in nine of ten, but about one magnetic run in fifty ended in another state."}, "notes": ["A learned potential took the relaxation's first steps, and DFT finished it. No distortion of lower symmetry was looked for, except any that an order of spins or orbitals brings, so the crystal may be unstable against one.", "The hull is built from a list of measured and predicted phases of these elements, in the same method. Most of those were relaxed by a learned potential and then loosely by DFT, which in a few left the potential's cell as it was.", "A label such as S1 counts that element's sites, in the structure's order.", "The formation energy is relative to hcp Zn, black P (measured enthalpies usually start from red P or else from white P, which lies higher) and orthorhombic S₈.", "The gap in r²SCAN+rVV10 is typically 20 to 30% too narrow, by our tests."], "values": {"formation_energy_eV_per_atom": -0.527, "energy_above_hull_meV_per_atom": 1, "cohesive_energy_eV_per_atom": 3.42, "band_gap_eV": 3.07, "gap_is_direct": false, "least_direct_gap_eV": 3.26, "density_g_per_cm3": 3.05, "volume_Å3_per_atom": 20.99, "magnetic_order": "none", "dimensions_of_bonding": 2, "is_polar": false, "nearest_neighbours_Å": {"P–S": 2.0, "Zn–S": 2.3}, "neighbours": {"Zn": "4 S at 2.30 to 2.43 Å [ZnS₄, with angles of 92 to 133°]", "P": "3 S (1 at 2.00, 1 at 2.02 and 1 at 2.06 Å) and 1 P at 2.24 Å", "S1": "1 P at 2.00 Å and 1 Zn at 2.35 Å (P–S–Zn 96°)", "S2": "1 P at 2.02 Å and 1 Zn at 2.30 Å (P–S–Zn 111°)", "S3": "1 P at 2.06 Å and 2 Zn at 2.42 and 2.43 Å"}, "shortest_distances_of_other_pairs_Å": {"Zn–Zn": 3.38}, "lowest_mixture_of_other_formulas": [{"formula": "Zn3P2S8", "space_group": "P-4n2", "share_of_atoms": 0.433, "formation_energy_eV_per_atom": -0.581, "structure_is_from": "the Materials Project"}, {"formula": "P4S7", "space_group": "P2_1/c", "share_of_atoms": 0.367, "formation_energy_eV_per_atom": -0.223, "structure_is_from": "the Materials Project"}, {"formula": "ZnS", "space_group": "F-43m", "share_of_atoms": 0.2, "formation_energy_eV_per_atom": -0.973, "structure_is_from": "the Materials Project"}], "energy_above_that_mixture_meV_per_atom": 1}, "measured": ["Measured on ZnPS3 (C2/m): band gap 3.4 eV.", "Measured on ZnPS3 (C2/m): band gap 3.5 eV.", "Measured on ZnPS3 (monoclinic, C2/m): density 3.18 g/cm³.", "Measured on ZnPS3 (monoclinic, C2/m): density 3.207 g/cm³ (calculated from lattice parameters, X-ray).", "Measured on ZnPS3 (C2/m): optical gap 3.4 eV."], "structure": {"cell": {"a": 5.964, "b": 6.075, "c": 7.211, "alpha": 99.45, "beta": 104.28, "gamma": 118.54}, "sites": [["Zn", "2i", 0.1631, 0.2561, 0.3784], ["P", "2i", 0.4621, 0.9334, 0.3346], ["S", "2i", 0.0854, 0.854, 0.19], ["S", "2i", 0.2476, 0.7691, 0.7253], ["S", "2i", 0.5046, 0.3922, 0.7094]], "relaxed_in": "r²SCAN+rVV10", "before_relaxation": {"source": "a calculated one from the Alexandria database", "space_group": "P-1", "cell": {"a": 6.037, "b": 6.188, "c": 7.957, "alpha": 98.62, "beta": 104.5, "gamma": 118.46}, "sites": [["Zn", "2i", 0.1677, 0.254, 0.3857], ["P", "2i", 0.4674, 0.9378, 0.3493], ["S", "2i", 0.0983, 0.8656, 0.2112], ["S", "2i", 0.2419, 0.7694, 0.7051], ["S", "2i", 0.4999, 0.3838, 0.6885]]}}, "notes_on_the_results": {"notes": ["Through its 4 S, Zn shares an edge with 1 Zn, and corners with 4 P. Through its 3 S, P shares corners with 4 Zn.", "The strongest bonds, judged by their lengths, form layers, and the shortest contact between those is S–S at 3.67 Å.", "Another structure of this formula, one from the Materials Project in space group C2/m, lies 4 meV per atom below the crystal, which counts as a tie, and its volume is about 6% smaller.", "No moments survive from a start with parallel spins.", "The band gap is indirect, from the zone-boundary point k = (0.5, 0, −0.5) to a point near k = (0.63, −0.29, 0.03). The least direct gap lies at the zone-boundary point k = (0.5, 0, −0.5). Here k is in the reciprocal axes of the conventional cell."]}, "run_times": {"relaxation_and_ground_state": ["The learned potential PET-MAD, first guess at the structure, which DFT may not use (10 atoms): 13 s on 4 vCPUs (AMD EPYC).", "r²SCAN+rVV10 single point (10 atoms, 48 k-points, spin-polarised): 7 s on 16 vCPUs (AMD EPYC).", "r²SCAN+rVV10 relaxation, 2 runs (10 atoms): 10 s (210 k-points, 2 steps) and 15 s (48 k-points, 10 steps) on 16 vCPUs (AMD EPYC).", "r²SCAN+rVV10 single point with band energies, 2 runs (10 atoms, 48 k-points): 6 s (bands at 68 k-points) and 7 s (bands at 181 k-points) on 16 vCPUs (AMD EPYC).", "r²SCAN+rVV10 single point with band energies (10 atoms, 48 k-points, bands at 15 k-points): 9 s on 4 vCPUs (AMD EPYC).", "Together these used 13 vCPU-minutes."]}}